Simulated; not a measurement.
{"formula": "K2PbPuTe4", "space_group": "P2/m", "property": "magnetic ground state among collinear orders", "method": {"name": "r²SCAN+rVV10", "program": "dft", "known_error": "On compounds of Ce, Yb and the actinides in our tests, it told rightly whether a magnet has a net moment or is an antiferromagnet in 29 of 41, and gave moments to 30 of 43 that have no magnetic order."}, "notes": ["The moments are spins alone, and a site's is that within a sphere whose radius is about 0.4 of its atom's shortest bond.", "A label such as Te1 counts that element's sites, in the structure's order.", "The values with spin–orbit coupling rest on a further run, with no atom moved and the spins started along c. All the others leave it out. A small change in an actinide's spin doesn't show that the coupling matters little.", "A partly filled 5f shell has several states in r²SCAN, and a calculation can end in one that is up to 0.1 eV per atom above the lowest, with another gap and another ranking of the magnetic orders.", "The moments on plutonium are the spins alone, without the orbital moment, which opposes the spin and is usually as large or larger. The real moments on plutonium, and their order, may be quite different, or they may vanish. With five 5f electrons plutonium's real moment is about 1 μB at most, and with six it is zero, so a larger spin here doesn't mean a larger real moment.", "Without spin–orbit coupling, the gap in r²SCAN+rVV10 of a compound of Pb, Bi or Po can be far wider than the real one, as it is in PbTe and Bi₂Te₃."], "caution": "Some of these results are doubtful; see the notes after them.", "structure": {"cell": {"a": 7.984, "b": 4.586, "c": 8.437, "beta": 107.91}, "sites": [["K", "1a", 0, 0, 0], ["K", "1e", 0.5, 0.5, 0], ["Pb", "1f", 0, 0.5, 0.5], ["Pu", "1g", 0.5, 0, 0.5], ["Te", "2m", 0.2558, 0, 0.7148], ["Te", "2n", 0.2751, 0.5, 0.289]], "relaxed_in": "r²SCAN+rVV10", "starting_structure": "a calculated one from the Alexandria database"}, "values": {"magnetic_order": "antiferromagnetic", "kind_of_order_is_decided_in_this_method": true, "net_moment_μB_per_formula_unit": 0.0, "site_moments_μB": {"Pu": [4.62, -4.62], "Te1": [0.12, -0.12]}, "with_spin_orbit": {"sizes_of_spin_moments_μB": {"Pu": 4.39}}, "without_it_on_the_same_k_points": {"sizes_of_spin_moments_μB": {"Pu": 4.62}}, "list_of_orders": [{"order": "the ground state's order (spins opposed in all of the Pu–Pu pairs at 4.60 Å, all at 7.98 Å and none at 8.43 Å)", "energy_meV_per_magnetic_atom": -4.8}, {"order": "spins opposed in none of the Pu–Pu pairs at 4.60 Å, all at 7.98 Å and all at 8.43 Å", "energy_meV_per_magnetic_atom": -3.2}, {"order": "spins opposed in none of the Pu–Pu pairs at 4.60 Å, all at 7.98 Å and none at 8.43 Å", "energy_meV_per_magnetic_atom": -2.6}, {"order": "spins opposed in all of the Pu–Pu pairs at 4.60 Å, none at 7.98 Å and none at 8.43 Å", "energy_meV_per_magnetic_atom": -0.6}, {"order": "parallel spins", "energy_meV_per_magnetic_atom": 0}]}, "ground_state": {"method": "r²SCAN+rVV10", "program": "dft", "energy_above_hull_meV_per_atom": 24}, "notes_on_the_results": {"notes": ["A run with spin–orbit coupling can settle in several states, so it was started both afresh and from the saved density of a run without the coupling. The start from the density gives the values with the coupling, since it ended 9 meV per Pu atom below the fresh start, which had a gap of 0.33 eV. These starts can't rule out a still lower state. Each run that read the density was on the DFT code, and its time includes a repeat of the run that saved it.", "By their coarse meshes of k-points, the list's energies can be several meV off.", "Spins are opposed in all of the Pu–Pu pairs at 4.59 Å. The spins form alternating (110) layers, 3.9 Å apart.", "This is the lowest state found from eight collinear starts. The list's distances and energies, per Pu, are from rougher runs with fewer k-points, on the structure relaxed from parallel spins. With the two compared states relaxed and with the full k-points, this state lies 4.8 meV per Pu below parallel spins. The list leaves out further states, from −0.1 up."]}}